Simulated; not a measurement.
{"formula": "Y4Sb3Se", "space_group": "Cmmm", "property": "electric field gradients and quadrupole couplings", "method": {"name": "r²SCAN+rVV10", "program": "dft", "known_error": "In our tests on 74 crystals, 83 quadrupole couplings of various elements lay typically 10% from the measured ones, and within 25% four times in five, though small ones can be far off."}, "notes": ["The gradients are for atoms at rest. Vzz is the tensor's principal value of largest size. A coupling is the size of eQVzz/h, for the isotope's tabulated quadrupole moment Q (Stone, IAEA, INDC(NDS)-0833, 2021). A site's number counts its element's sites in the structure's order.", "Spin–orbit coupling is left out, which can move the gradients at and beside Sb. In our tests it moved some heavy elements' by next to nothing, and Bi's in Bi₂Se₃ by over half."], "caution": "Some of these results are doubtful; see the notes after them.", "values": {"sites": {"Y1": {"Vzz_1e21_V_per_m2": -3.49, "asymmetry": 0.14}, "Y2": {"Vzz_1e21_V_per_m2": 3.48, "asymmetry": 0.01}, "Sb1": {"Vzz_1e21_V_per_m2": 1.2, "asymmetry": 0.12, "Vzz_axis": "along a", "isotope": "121Sb", "quadrupole_coupling_size_MHz": 15.8, "highest_NQR_line_MHz": 4.72}, "Sb2": {"Vzz_1e21_V_per_m2": 2.04, "asymmetry": 0.49, "Vzz_axis": "at 36° to its shortest bond (to Y)", "isotope": "121Sb", "quadrupole_coupling_size_MHz": 26.8, "highest_NQR_line_MHz": 7.69}, "Se": {"Vzz_1e21_V_per_m2": 2.05, "asymmetry": 0.06}}}, "structure": {"cell": {"a": 8.599, "b": 12.167, "c": 4.302}, "sites": [["Y", "4g", 0.2465, 0, 0], ["Y", "4j", 0, 0.2477, 0.5], ["Sb", "2c", 0.5, 0, 0.5], ["Sb", "4e", 0.25, 0.25, 0], ["Se", "2d", 0, 0, 0.5]], "relaxed_in": "r²SCAN+rVV10", "starting_structure": "a calculated one from the Alexandria database"}, "ground_state": {"method": "r²SCAN+rVV10", "program": "dft", "energy_above_hull_meV_per_atom": 5, "magnetic_order": "none"}, "notes_on_the_results": {"notes": ["By Löwdin's projections, Sb1's p orbital along the axis of Vzz holds 1.34 electrons, and the two across it 1.33 each on average; Sb2's p orbital along the axis of Vzz holds 1.34 electrons, and the two across it 1.34 each on average. These counts move charge from anions to cations, so they compare only between sites with like neighbours, and to about 0.03 electron. In our tests an imbalance of under 0.2 electron followed the gradient poorly.", "At Y1, Y2 and Se, a coarser mesh of k-points may change the gradient by up to a quarter, or by 0.04 × 10²¹ V/m² where it is small."]}, "run_times": {"this_property": ["r²SCAN+rVV10 single point with electric field gradients, 2 runs (8 atoms): 14 s (864 k-points) and 24 s (1,920 k-points) on 16 vCPUs (AMD EPYC).", "r²SCAN+rVV10 single point (8 atoms, 384 k-points): 29 s on 4 vCPUs (AMD EPYC).", "Together these used 12 vCPU-minutes."]}}